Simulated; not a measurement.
{"material": "amorphous Ti₀.₇Sn₀.₃O₂ on 4H-SiC", "family": "amorphous insulators on GaN and silicon carbide", "design": {"channel": "4H-SiC", "host": "Ti", "guest": "Sn", "share": 0.3, "nitrogen": 0}, "what": "one cell of amorphous Ti₀.₇Sn₀.₃O₂", "formula": "Sn11Ti25O72", "method": "Quenched from the melt with the learned potential PET-MAD, which also gave the vibrations, and relaxed with its cell in r²SCAN (our DFT code). The gap with vibrations is from one snapshot, so its difference from the gap at rest is noisy. A gap is at Γ. It passes over one filled level for every 20 anions, and up to as many empty ones that are spread over fewer than ten atoms. Our DFT code is version 0.2.0, and VASP is version 6.6.1, in our patched build r10. PET-MAD gives forces in two ways, as the gradient of its energy and by a quicker direct prediction, which needn't agree with it. This cell was quenched with the gradient, and the glasses in the method's own check against measurements with the direct forces. The optical permittivity is from r²SCAN in VASP.", "check_against_measurements": {"summary": "Barriers for holes were compared with 18 photoemission values from three groups, mostly of simple oxides on GaN. A change of insulator within one group's values was 0.63 eV off, against 1.03 eV for predicting no change, but among the metal oxides alone it was hardly better than predicting no change. Barriers for electrons failed the same check (1.6 eV off, no better than no change), and oxynitrides, the interface's own dipole and the other properties are unchecked.", "properties": {"barrier for holes": {"bar": "missed, with an error in a change of 0.63 eV, where 0.5 was allowed and predicting no change gives 1.03", "least_change_taken_as_resolved": "0.65 eV"}}, "failed": {"barrier for electrons": "an error in a change of 1.63 eV, against a bar of 0.50 and 1.60 for predicting no change"}}, "known_limit": "Against 12 measured cases on GaN and SiC, ten of this method's conduction edges were within about 0.8 eV, as often high as low. MgO's was about 3 eV too low, and that of an oxide of Al and Ti 1.5 eV too high. So a change in the barrier for electrons between insulators was no better than predicting none.", "caveats": ["By our own rule, a cell is partly crystallised if its cations' strongest Bragg peak is over half a perfect crystal's. Glassy ones have 0.15 to 0.4 of it, and some lie between.", "The hybrid's gaps of these glasses can miss those of real films by about 2 eV either way. Silica's is 9.9 eV against a measured 8.9 (Afanas'ev and Stesmans, 2000), and MgO's barriers on GaN are 2.3 eV for holes and 0.1 for electrons, against a measured 1.2 and 2.8 (Supardan and colleagues, 2019)."], "quench_ps": 14.7, "partly_crystallised": false, "density_g_cm3": 3.77, "optical_permittivity_zz": 3.958, "gap_ev": {"r2scan": 3.048, "hse06": 4.159, "dielectric_dependent_pbe0": 4.94, "dielectric_dependent_pbe0_with_vibrations": 4.395}, "cations": {"Sn": {"anions_around": 5.182, "median_bond_angstrom": 2.011}, "Ti": {"anions_around": 5.0, "median_bond_angstrom": 1.903}}, "largest_force_left_ev_angstrom": 0.036, "structure_from_learned_potential": {"lattice_angstrom": [[11.7, 0.0, 0.0], [0.0, 11.7, 0.0], [0.0, 0.0, 11.7]], "sites_fractional": [["O", 0.314, 0.0354, 0.8175], ["O", 0.2217, 0.3118, 0.1423], ["Sn", 0.7255, 0.6434, 0.2935], ["O", 0.5842, 0.3703, 0.0935], ["O", 0.9754, 0.9538, 0.2141], ["O", 0.0434, 0.7055, 0.5284], ["O", 0.4656, 0.015, 0.9618], ["O", 0.9762, 0.3171, 0.7188], ["O", 0.4515, 0.3965, 0.299], ["Ti", 0.1169, 0.6046, 0.8951], ["O", 0.3197, 0.5743, 0.1814], ["Ti", 0.8745, 0.5887, 0.813], ["O", 0.3628, 0.4558, 0.9926], ["O", 0.5357, 0.9489, 0.4008], ["O", 0.5032, 0.9588, 0.1863], ["O", 0.5158, 0.6192, 0.6604], ["O", 0.9242, 0.374, 0.0327], ["O", 0.0092, 0.3218, 0.2529], ["Ti", 0.4639, 0.273, 0.3915], ["O", 0.3721, 0.9918, 0.5527], ["O", 0.13, 0.8838, 0.6798], ["O", 0.188, 0.6449, 0.3341], ["Ti", 0.2312, 0.3406, 0.9973], ["Ti", 0.4711, 0.823, 0.2891], ["Ti", 0.9791, 0.31, 0.8928], ["Sn", 0.2508, 0.0009, 0.6663], ["O", 0.8246, 0.7328, 0.4073], ["O", 0.1679, 0.1406, 0.6343], ["Ti", 0.3649, 0.6829, 0.7004], ["O", 0.5895, 0.811, 0.841], ["Ti", 0.3458, 0.5089, 0.3248], ["Ti", 0.5529, 0.5247, 0.5288], ["Ti", 0.9287, 0.4339, 0.165], ["Sn", 0.1752, 0.2741, 0.3086], ["Sn", 0.0147, 0.1936, 0.6068], ["O", 0.1341, 0.114, 0.2851], ["O", 0.3817, 0.8319, 0.7189], ["O", 0.9057, 0.9398, 0.4729], ["O", 0.5755, 0.7149, 0.2839], ["Sn", 0.576, 0.6196, 0.8488], ["O", 0.8595, 0.5385, 0.6434], ["O", 0.33, 0.2136, 0.3753], ["Ti", 0.154, 0.6322, 0.1772], ["Sn", 0.8957, 0.719, 0.0851], ["O", 0.6771, 0.5531, 0.4328], ["O", 0.6979, 0.2384, 0.7363], ["O", 0.6505, 0.4241, 0.6321], ["Sn", 0.9066, 0.3336, 0.3902], ["Sn", 0.3826, 0.6414, 0.0291], ["O", 0.7885, 0.7887, 0.203], ["Ti", 0.7197, 0.1604, 0.8971], ["O", 0.7203, 0.1799, 0.0658], ["O", 0.5159, 0.0266, 0.734], ["Ti", 0.4611, 0.905, 0.8418], ["O", 0.919, 0.503, 0.3827], ["O", 0.8224, 0.5732, 0.166], ["O", 0.2543, 0.7043, 0.5788], ["O", 0.5696, 0.4475, 0.8584], ["Ti", 0.6727, 0.2743, 0.1709], ["Ti", 0.3795, 0.9256, 0.0745], ["O", 0.8341, 0.8481, 0.7179], ["O", 0.5508, 0.6352, 0.0184], ["O", 0.5757, 0.1978, 0.2839], ["O", 0.1525, 0.8862, 0.3697], ["O", 0.9023, 0.0836, 0.6598], ["O", 0.6787, 0.9688, 0.5762], ["Ti", 0.1167, 0.7329, 0.6672], ["Ti", 0.5929, 0.0367, 0.2901], ["O", 0.3638, 0.7911, 0.3928], ["O", 0.0109, 0.6568, 0.7621], ["O", 0.4299, 0.5712, 0.4464], ["O", 0.5479, 0.1679, 0.5249], ["O", 0.7924, 0.3474, 0.2539], ["Ti", 0.7499, 0.8564, 0.8483], ["O", 0.3866, 0.784, 0.1581], ["Sn", 0.9042, 0.6175, 0.5029], ["Sn", 0.8059, 0.3664, 0.6818], ["O", 0.2142, 0.6578, 0.7763], ["Ti", 0.5626, 0.2807, 0.6426], ["O", 0.4864, 0.3716, 0.5229], ["Ti", 0.4276, 0.1466, 0.8515], ["O", 0.0638, 0.5155, 0.1561], ["O", 0.2268, 0.4248, 0.3667], ["O", 0.8389, 0.2804, 0.5333], ["O", 0.8365, 0.8245, 0.9689], ["Ti", 0.8287, 0.9604, 0.6052], ["O", 0.4414, 0.2481, 0.7271], ["O", 0.1111, 0.2479, 0.9343], ["Ti", 0.4957, 0.3663, 0.9628], ["O", 0.206, 0.6591, 0.0156], ["O", 0.8701, 0.2029, 0.8916], ["O", 0.9568, 0.6162, 0.9573], ["O", 0.0448, 0.7432, 0.1611], ["O", 0.1304, 0.4567, 0.9067], ["O", 0.0531, 0.2661, 0.4574], ["O", 0.7224, 0.0107, 0.8678], ["Sn", 0.8594, 0.8963, 0.319], ["O", 0.5646, 0.2168, 0.9135], ["O", 0.7414, 0.6611, 0.8294], ["Ti", 0.127, 0.9731, 0.2406], ["O", 0.2416, 0.9671, 0.1253], ["O", 0.7407, 0.0139, 0.2897], ["O", 0.3742, 0.8235, 0.9521], ["Ti", 0.5258, 0.0181, 0.5746], ["O", 0.8475, 0.4395, 0.837], ["O", 0.3551, 0.2505, 0.945], ["Ti", 0.2185, 0.7601, 0.4277], ["O", 0.4042, 0.6305, 0.8455]]}, "structure_after_r2scan": {"lattice_angstrom": [[11.486, -0.125, 0.069], [-0.125, 12.038, 0.165], [0.069, 0.165, 11.644]], "sites_fractional": [["O", 0.3125, 0.0276, 0.8166], ["O", 0.2193, 0.3045, 0.1423], ["Sn", 0.7222, 0.6429, 0.2929], ["O", 0.5805, 0.3659, 0.0914], ["O", 0.9818, 0.9462, 0.208], ["O", 0.0532, 0.7066, 0.524], ["O", 0.4686, 0.0166, 0.9585], ["O", 0.9743, 0.3222, 0.7183], ["O", 0.4535, 0.3942, 0.2962], ["Ti", 0.1175, 0.6011, 0.8959], ["O", 0.3268, 0.5771, 0.1753], ["Ti", 0.8728, 0.5881, 0.8117], ["O", 0.3601, 0.4378, 0.985], ["O", 0.5295, 0.9557, 0.3977], ["O", 0.5084, 0.9625, 0.1829], ["O", 0.5137, 0.6133, 0.6597], ["O", 0.9165, 0.3749, 0.034], ["O", 0.0046, 0.322, 0.2526], ["Ti", 0.4645, 0.2729, 0.3902], ["O", 0.3653, 0.9976, 0.5521], ["O", 0.1295, 0.8824, 0.6787], ["O", 0.1925, 0.641, 0.3329], ["Ti", 0.2305, 0.3361, 0.9964], ["Ti", 0.4726, 0.8287, 0.2956], ["Ti", 0.9772, 0.3175, 0.8936], ["Sn", 0.2424, 0.0076, 0.6666], ["O", 0.8275, 0.7248, 0.4051], ["O", 0.1611, 0.145, 0.6466], ["Ti", 0.3728, 0.6856, 0.7016], ["O", 0.5953, 0.8186, 0.8472], ["Ti", 0.3481, 0.504, 0.3193], ["Ti", 0.5483, 0.5183, 0.5293], ["Ti", 0.9251, 0.4349, 0.1641], ["Sn", 0.1702, 0.2716, 0.3094], ["Sn", 0.0093, 0.2007, 0.6114], ["O", 0.1277, 0.113, 0.2963], ["O", 0.4001, 0.8293, 0.715], ["O", 0.9074, 0.9286, 0.4689], ["O", 0.5766, 0.724, 0.2933], ["Sn", 0.5786, 0.6127, 0.8574], ["O", 0.8577, 0.5409, 0.6417], ["O", 0.3255, 0.2173, 0.3804], ["Ti", 0.1555, 0.6277, 0.1768], ["Sn", 0.8964, 0.7149, 0.0831], ["O", 0.6712, 0.5458, 0.4274], ["O", 0.6957, 0.2409, 0.7382], ["O", 0.6442, 0.4213, 0.6338], ["Sn", 0.905, 0.3393, 0.3926], ["Sn", 0.3876, 0.6681, 0.0334], ["O", 0.7894, 0.7844, 0.1999], ["Ti", 0.7174, 0.1602, 0.9012], ["O", 0.7173, 0.1794, 0.0713], ["O", 0.5192, 0.0303, 0.7313], ["Ti", 0.4679, 0.9082, 0.8367], ["O", 0.9297, 0.5026, 0.3865], ["O", 0.8207, 0.5729, 0.1674], ["O", 0.2603, 0.7062, 0.5808], ["O", 0.5738, 0.4478, 0.8627], ["Ti", 0.6726, 0.2768, 0.1704], ["Ti", 0.3841, 0.9329, 0.0752], ["O", 0.8346, 0.8561, 0.7184], ["O", 0.5564, 0.6388, 0.0263], ["O", 0.5771, 0.1969, 0.2837], ["O", 0.1571, 0.8798, 0.3637], ["O", 0.8947, 0.085, 0.6474], ["O", 0.675, 0.965, 0.5705], ["Ti", 0.1231, 0.7349, 0.6679], ["Ti", 0.5961, 0.0399, 0.2857], ["O", 0.3673, 0.7877, 0.3999], ["O", 0.0138, 0.6524, 0.7584], ["O", 0.4239, 0.5612, 0.446], ["O", 0.5488, 0.1669, 0.5233], ["O", 0.7878, 0.3533, 0.2574], ["Ti", 0.7541, 0.8657, 0.8523], ["O", 0.3864, 0.7924, 0.1617], ["Sn", 0.913, 0.6161, 0.5], ["Sn", 0.8023, 0.3719, 0.6839], ["O", 0.2192, 0.6636, 0.7799], ["Ti", 0.5615, 0.2752, 0.6406], ["O", 0.4853, 0.3654, 0.5202], ["Ti", 0.4217, 0.1435, 0.8539], ["O", 0.0652, 0.5118, 0.153], ["O", 0.2226, 0.4229, 0.355], ["O", 0.8316, 0.2887, 0.5363], ["O", 0.8452, 0.8223, 0.9668], ["Ti", 0.8276, 0.9591, 0.5986], ["O", 0.4377, 0.2466, 0.7284], ["O", 0.1049, 0.2499, 0.9318], ["Ti", 0.4928, 0.3582, 0.9602], ["O", 0.2071, 0.658, 0.0141], ["O", 0.8669, 0.2091, 0.8929], ["O", 0.9545, 0.6147, 0.9565], ["O", 0.0452, 0.7338, 0.1622], ["O", 0.1256, 0.4565, 0.9054], ["O", 0.0517, 0.2693, 0.4596], ["O", 0.7272, 0.0142, 0.8747], ["Sn", 0.8611, 0.8889, 0.3145], ["O", 0.5608, 0.214, 0.9145], ["O", 0.741, 0.6626, 0.8267], ["Ti", 0.1309, 0.9788, 0.2436], ["O", 0.2478, 0.979, 0.1282], ["O", 0.7434, 0.0052, 0.2888], ["O", 0.376, 0.8296, 0.9547], ["Ti", 0.5236, 0.0199, 0.5719], ["O", 0.844, 0.4423, 0.8373], ["O", 0.346, 0.2371, 0.946], ["Ti", 0.2149, 0.7541, 0.4259], ["O", 0.4085, 0.6355, 0.8543]]}, "run_times": ["r²SCAN and HSE06 on the channel's crystal in our DFT code (8 atoms): 8 s on 16 vCPUs (Intel Xeon).", "melt and quench of the insulator on the channel with PET-MAD, 10 runs (279 atoms): 674 to 2,128 s each on 16 vCPUs (AMD EPYC, Intel Xeon).", "r²SCAN relaxation of the stack in our DFT code, 10 runs (375 atoms): 202 to 1,259 s each on 16 vCPUs (AMD EPYC, Intel Xeon).", "melt, quench and vibrations of the glass with PET-MAD, on its energy's gradient, 6 runs (108 atoms): 3,060 to 3,246 s each on 4 vCPUs (AMD EPYC).", "r²SCAN relaxation of the glass in our DFT code, 6 runs (108 atoms): 138 to 627 s each on 16 vCPUs (AMD EPYC, Intel Xeon).", "levels of the glass in our DFT code, once with HSE06 and twice with dielectric-dependent PBE0, 6 runs (108 atoms): 368 to 772 s each on 16 vCPUs (AMD EPYC, Intel Xeon)."]}